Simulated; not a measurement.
{"material": "Yb on c-BN(110)", "family": "contacts to nitride semiconductors", "design": {"semiconductor": "c-BN", "face": "(110)", "contact": "Yb"}, "name": "Yb on c-BN(110)", "semiconductor": "c-BN", "semiconductor_face": "(110)", "contact": "Yb", "contact_structure": "fcc", "contact_space_group": "Fm-3m", "spin": "none, so any magnetic order is left out", "terminating_element": null, "segregated_element": null, "method": "Periodic cells of alternating semiconductor and contact, each with two interfaces and its own orientation of the contact, which takes the strain. The learned potential PET-MAD chose each cell's endings and arrangement. Our DFT code then relaxed all but the semiconductor's middle in r²SCAN (PAW, 480 eV). That build's own runs of the bulk crystals set its energies and levels against tables of the crystals' lattices, energies of formation and HSE06 band edges. Those tables and the comparison with measurements were made beforehand, with older builds of our DFT code. A barrier joins r²SCAN's Fermi level to the bulk's HSE06 band edges through the electrostatic potential in that middle, with spin–orbit coupling in the valence edge. It and the interface energy are means of the cell's two interfaces. The interface energy is against the bulk semiconductor and the strained contact, whose strain energy is the learned potential's, at the chemical potentials given, which are in the middle of any range that is left free, and against the pure element for any added atoms. That with no reservoir has each cell at the potentials that favour it least, of those that the two crystals allow. A relaxation has settled once its forces are under 0.12 eV/Å and the next step promises under 0.03 eV, or once they are under 0.35 eV/Å and two steps have gained under 0.03 eV.", "check_against_measurements": {"summary": "This method failed its comparison with measurements on such contacts. Against published electron barriers of 13 contacts on GaN and AlN, it was 1.16 eV off (root mean square), though studies of n-type and p-type layers differ by more than that among themselves. Within one study, the difference between two contacts was 1.00 eV off, which is worse than the 0.42 eV of predicting none. AlGaN₂, BN, most compounds and interface energies are unchecked. That comparison came before the search was made to favour stoichiometric faces, and a rerun of most of its cases was still worse than predicting none. The calculated gaps of GaN and AlN are 3.15 and 5.61 eV, against a measured 3.43 (Liu et al., MRS Proceedings) and 6.02 (Physical Review B 82, 075208, 2010). So these values are this method's, and aren't known to be a real contact's.", "properties": {}}, "notes": ["every interface is clean and at 0 K; the search lets the outer 3 to 4 Å of each crystal mix, which for a reactive metal can take up most or all of the contact, as that may be only 11 Å thick", "the search is short and can miss the lowest arrangement, and the barriers have no image lowering or band bending", "the k-mesh is shifted to leave out the zone's centre, so states at a band's very edge aren't sampled; a negative barrier means that the Fermi level lies in the band, and its size is rough", "VASP supplied the band edges' small steps from the k-mesh to the true extrema, and the spin–orbit shift", "in choosing the cells, any more or less N than a stoichiometric face has was priced at whichever end of the semiconductor's range of chemical potentials favours it least"], "caution": "Some of these results are doubtful; see the notes after them.", "electron_barrier_eV": 2.22, "hole_barrier_eV": 3.56, "hse06_band_gap_eV": 5.78, "interface_energy_J_per_m2": null, "interface_energy_with_no_reservoir_J_per_m2": null, "values_are": "means over the cells", "cells_without_a_result": 0, "barrier_standard_error_eV": 0.14, "barrier_standard_error_is": "from the 0.27 eV by which such a contact's cells usually scatter", "chemical_potentials_against_the_elements_eV": {"B": -1.32, "N": -1.32, "Yb": 0.0}, "cells": [{"contact_face": "(100)", "contact_strains_percent": [4.2, -1.7], "area_angstrom2": 55.4, "formula": "B90N90Yb24", "electron_barrier_eV": 2.21, "hole_barrier_eV": 3.57, "interface_energy_J_per_m2": null, "k_mesh": [4, 4, 1], "largest_force_eV_per_angstrom": 0.247, "relaxation_settled": true, "thickest_mixed_layer_angstrom": 0.0, "contact_atoms": 24, "contact_atoms_over_3.6_angstrom_from_the_semiconductors": 16, "structure_from_the_learned_potential": {"lattice_angstrom": [[0.0, 7.227, 0.0], [-7.665, 0.0, 0.0], [-5.168, 1.38, 39.362]], "species": ["Yb", "Yb", "Yb", "Yb", "Yb", "Yb", "Yb", "Yb", "N", "N", "N", "N", "N", "N", "B", "B", "B", "B", "B", "B", "N", "N", "N", "N", "N", "N", "B", "B", "B", "B", "B", "B", "N", "N", "N", "N", "N", "N", "B", "B", "B", "B", "B", "B", "N", "N", "N", "N", "N", "N", "B", "B", "B", "B", "B", "B", "N", "N", "N", "N", "N", "N", "B", "B", "B", "B", "B", "B", "N", "N", "N", "N", "N", "N", "B", "B", "B", "B", "B", "B", "N", "N", "N", "N", "N", "N", "B", "B", "B", "B", "B", "B", "N", "N", "N", "N", "N", "N", "B", "B", "B", "B", "B", "B", "N", "N", "N", "N", "N", "N", "B", "B", "B", "B", "B", "B", "N", "N", "N", "N", "N", "N", "B", "B", "B", "B", "B", "B", "N", "N", "N", "N", "N", "N", "B", "B", "B", "B", "B", "B", "B", "B", "B", "B", "B", "B", "N", "N", "N", "N", "N", "N", "B", "B", "B", "B", "B", "B", "N", "N", "N", "N", "N", "N", "B", "B", "B", "B", "B", "B", "N", "N", "N", "N", "N", "N", "B", "B", "B", "B", "B", "B", "N", "N", "N", "N", "N", "N", "Yb", "Yb", "Yb", "Yb", "Yb", "Yb", "Yb", "Yb", "Yb", "Yb", "Yb", "Yb", "Yb", "Yb", "Yb", "Yb"], "cartesian_positions_angstrom": [[-7.357, 0.741, -15.401], [-3.512, 0.744, -15.369], [-5.428, 4.351, -15.402], [-1.606, 4.36, -15.374], [-5.429, 6.661, -12.22], [-7.327, 3.039, -12.22], [-1.589, 6.663, -12.08], [-3.513, 3.063, -12.076], [-5.104, 2.587, -9.634], [-0.012, 6.203, -9.635], [-2.55, 6.202, -9.62], [-2.571, 2.591, -9.621], [-5.12, 6.207, -9.629], [-7.666, 2.594, -9.627], [-3.835, 5.545, -9.344], [-1.286, 1.935, -9.344], [-6.398, 5.544, -9.337], [-6.386, 1.934, -9.338], [-1.279, 5.538, -9.316], [-3.838, 1.926, -9.312], [-3.842, 4.456, -8.33], [-1.287, 0.844, -8.334], [-6.397, 0.845, -8.334], [-6.394, 4.452, -8.336], [-3.837, 0.831, -8.325], [-1.284, 4.446, -8.326], [-5.115, 3.579, -8.302], [-0.012, -0.03, -8.304], [-2.557, 7.191, -8.295], [-2.566, 3.582, -8.298], [-5.122, 7.19, -8.297], [-7.668, 3.575, -8.296], [-0.01, 6.294, -7.033], [-2.564, 2.681, -7.032], [-5.117, 6.29, -7.028], [-2.56, 6.293, -7.029], [-5.116, 2.679, -7.029], [-0.007, 2.676, -7.029], [-3.837, 5.405, -6.981], [-1.286, 1.792, -6.985], [-6.393, 1.791, -6.979], [-1.285, 5.402, -6.974], [-6.396, 5.403, -6.982], [-3.84, 1.79, -6.973], [-3.84, 4.503, -5.751], [-1.284, 0.888, -5.753], [-1.284, 4.5, -5.746], [-6.393, 0.89, -5.75], [-6.395, 4.5, -5.751], [-3.841, 0.885, -5.746], [-5.118, -0.01, -5.728], [-2.562, 3.605, -5.728], [-0.004, -0.008, -5.729], [-2.561, -0.01, -5.726], [-5.115, 3.605, -5.728], [-0.006, 3.602, -5.728], [-5.115, 6.316, -4.473], [-2.559, 2.706, -4.472], [-2.56, 6.316, -4.472], [-0.005, 6.316, -4.474], [-5.114, 2.704, -4.473], [-0.004, 2.702, -4.472], [-1.282, 1.805, -4.456], [-3.837, 5.417, -4.455], [-6.39, 1.805, -4.455], [-6.392, 5.417, -4.456], [-1.282, 5.417, -4.453], [-3.835, 1.806, -4.455], [-1.278, 4.517, -3.194], [-1.278, 0.903, -3.194], [-6.387, 4.517, -3.194], [-6.387, 0.903, -3.194], [-3.832, 4.517, -3.194], [-3.832, 0.903, -3.194], [0.0, 0.0, -3.194], [0.0, 3.613, -3.194], [-5.11, 0.0, -3.194], [-5.11, 3.613, -3.194], [-2.555, 0.0, -3.194], [-2.555, 3.613, -3.194], [0.0, 6.323, -1.916], [0.0, 2.71, -1.916], [-5.11, 6.323, -1.916], [-5.11, 2.71, -1.916], [-2.555, 6.323, -1.916], [-2.555, 2.71, -1.916], [-6.387, 1.807, -1.916], [-6.387, 5.42, -1.916], [-3.832, 1.807, -1.916], [-3.832, 5.42, -1.916], [-1.278, 1.807, -1.916], [-1.278, 5.42, -1.916], [-6.387, 0.903, -0.639], [-6.387, 4.517, -0.639], [-3.832, 0.903, -0.639], [-3.832, 4.517, -0.639], [-1.278, 0.903, -0.639], [-1.278, 4.517, -0.639], [-5.11, 3.613, -0.639], [-5.11, 7.227, -0.639], [-2.555, 3.613, -0.639], [-2.555, 7.227, -0.639], [0.0, 3.613, -0.639], [0.0, 7.227, -0.639], [-5.11, 2.71, 0.639], [-5.11, 6.323, 0.639], [-2.555, 2.71, 0.639], [-2.555, 6.323, 0.639], [-7.665, 2.71, 0.639], [-7.665, 6.323, 0.639], [-3.832, 5.42, 0.639], [-3.832, 1.807, 0.639], [-1.278, 5.42, 0.639], [-1.278, 1.807, 0.639], [-6.387, 5.42, 0.639], [-6.387, 1.807, 0.639], [-3.832, 4.517, 1.916], [-3.832, 0.903, 1.916], [-1.278, 4.517, 1.916], [-1.278, 0.903, 1.916], [-6.387, 4.517, 1.916], [-6.387, 0.903, 1.916], [-2.555, 0.0, 1.916], [-2.555, 3.613, 1.916], [0.0, 0.0, 1.916], [0.0, 3.613, 1.916], [-5.11, 0.0, 1.916], [-5.11, 3.613, 1.916], [-2.555, 6.323, 3.194], [-2.555, 2.71, 3.194], [0.0, 6.323, 3.194], [0.0, 2.71, 3.194], [-5.11, 6.323, 3.194], [-5.11, 2.71, 3.194], [-1.278, 1.807, 3.194], [-1.278, 5.42, 3.194], [-6.387, 1.807, 3.194], [-6.387, 5.42, 3.194], [-3.832, 1.807, 3.194], [-3.832, 5.42, 3.194], [-2.56, -0.005, 4.451], [-2.558, 3.607, 4.451], [-0.004, -0.005, 4.452], [-5.107, 3.608, 4.453], [-7.661, 3.611, 4.452], [-5.115, -0.006, 4.453], [-3.833, 4.506, 4.477], [-1.28, 4.503, 4.476], [-6.393, 0.892, 4.475], [-3.839, 0.891, 4.478], [-6.383, 4.507, 4.478], [-1.283, 0.89, 4.477], [-3.843, 5.414, 5.703], [-1.286, 5.412, 5.702], [-6.388, 1.796, 5.705], [-3.832, 1.792, 5.711], [-6.39, 5.413, 5.709], [-1.278, 1.8, 5.707], [-2.565, 6.306, 5.758], [-5.109, 2.687, 5.756], [-7.673, 6.302, 5.754], [-5.116, 6.308, 5.76], [-2.56, 2.692, 5.757], [-7.662, 2.694, 5.759], [-7.669, 3.594, 7.025], [-5.109, 7.201, 7.021], [-0.002, -0.022, 7.02], [-2.564, 3.591, 7.018], [-5.118, 3.596, 7.019], [-2.554, -0.022, 7.025], [-1.287, 4.453, 7.057], [-3.838, 4.456, 7.052], [-6.383, 0.836, 7.056], [-3.835, 0.838, 7.065], [-6.394, 4.464, 7.064], [-1.28, 0.848, 7.064], [-6.389, 1.94, 8.039], [-1.284, 5.542, 8.053], [-3.843, 1.951, 8.048], [-3.828, 5.554, 8.053], [-6.389, 5.552, 8.082], [-1.282, 1.939, 8.082], [-2.566, 2.618, 8.343], [-5.104, 6.224, 8.342], [-7.66, 2.606, 8.354], [-0.013, 6.214, 8.352], [-5.122, 2.61, 8.354], [-2.55, 6.217, 8.356], [-1.004, 6.653, 10.82], [-6.693, 3.049, 10.825], [-4.833, 6.629, 10.952], [-2.88, 3.01, 10.951], [-6.785, 0.757, 14.108], [-2.945, 0.729, 14.136], [-1.001, 4.369, 14.113], [-4.841, 4.355, 14.158], [-8.696, 2.172, 17.402], [-4.856, 2.162, 17.412], [-6.72, 5.786, 17.397], [-2.871, 5.777, 17.415], [-6.796, 0.72, 20.697], [-2.962, 0.73, 20.704], [-4.821, 4.342, 20.694], [-0.987, 4.334, 20.706]]}, "structure_relaxed_in_r2scan": {"lattice_angstrom": [[0.0, 7.227, 0.0], [-7.665, 0.0, 0.0], [-5.142, 1.142, 36.834]], "species": ["Yb", "Yb", "Yb", "Yb", "Yb", "Yb", "Yb", "Yb", "N", "N", "N", "N", "N", "N", "B", "B", "B", "B", "B", "B", "N", "N", "N", "N", "N", "N", "B", "B", "B", "B", "B", "B", "N", "N", "N", "N", "N", "N", "B", "B", "B", "B", "B", "B", "N", "N", "N", "N", "N", "N", "B", "B", "B", "B", "B", "B", "N", "N", "N", "N", "N", "N", "B", "B", "B", "B", "B", "B", "N", "N", "N", "N", "N", "N", "B", "B", "B", "B", "B", "B", "N", "N", "N", "N", "N", "N", "B", "B", "B", "B", "B", "B", "N", "N", "N", "N", "N", "N", "B", "B", "B", "B", "B", "B", "N", "N", "N", "N", "N", "N", "B", "B", "B", "B", "B", "B", "N", "N", "N", "N", "N", "N", "B", "B", "B", "B", "B", "B", "N", "N", "N", "N", "N", "N", "B", "B", "B", "B", "B", "B", "B", "B", "B", "B", "B", "B", "N", "N", "N", "N", "N", "N", "B", "B", "B", "B", "B", "B", "N", "N", "N", "N", "N", "N", "B", "B", "B", "B", "B", "B", "N", "N", "N", "N", "N", "N", "B", "B", "B", "B", "B", "B", "N", "N", "N", "N", "N", "N", "Yb", "Yb", "Yb", "Yb", "Yb", "Yb", "Yb", "Yb", "Yb", "Yb", "Yb", "Yb", "Yb", "Yb", "Yb", "Yb"], "cartesian_positions_angstrom": [[-7.293, 1.348, -14.638], [-3.45, 1.333, -14.57], [-5.444, 4.949, -14.64], [-1.627, 4.92, -14.592], [-5.386, 7.103, -11.696], [-7.364, 3.516, -11.688], [-1.47, 7.044, -11.571], [-3.616, 3.473, -11.553], [-5.097, 2.663, -9.594], [-0.014, 6.28, -9.597], [-2.542, 6.3, -9.558], [-2.568, 2.68, -9.553], [-5.117, 6.314, -9.545], [-7.663, 2.693, -9.545], [-3.832, 5.585, -9.448], [-1.28, 1.976, -9.42], [-6.392, 5.543, -9.472], [-6.386, 1.922, -9.471], [-1.281, 5.534, -9.399], [-3.832, 1.926, -9.383], [-3.836, 4.516, -8.321], [-1.276, 0.899, -8.319], [-6.392, 0.895, -8.322], [-6.386, 4.509, -8.326], [-3.831, 0.882, -8.295], [-1.28, 4.498, -8.296], [-5.107, 3.621, -8.341], [-0.002, 0.004, -8.342], [-2.548, 7.23, -8.319], [-2.564, 3.623, -8.316], [-5.116, 7.233, -8.315], [-7.662, 3.621, -8.314], [-0.001, 6.323, -7.029], [-2.56, 2.711, -7.015], [-5.112, 6.324, -7.016], [-2.552, 6.322, -7.018], [-5.11, 2.71, -7.028], [0.001, 2.71, -7.015], [-3.834, 5.429, -7.018], [-1.278, 1.816, -7.014], [-6.389, 1.812, -7.022], [-1.278, 5.423, -7.008], [-6.386, 5.425, -7.022], [-3.833, 1.81, -7.006], [-3.834, 4.518, -5.748], [-1.277, 0.904, -5.747], [-1.278, 4.518, -5.738], [-6.389, 0.905, -5.748], [-6.386, 4.519, -5.747], [-3.833, 0.903, -5.738], [-5.113, 0.0, -5.749], [-2.556, 3.615, -5.748], [0.0, -0.001, -5.756], [-2.555, -0.001, -5.75], [-5.111, 3.614, -5.756], [0.002, 3.615, -5.749], [-5.11, 6.326, -4.47], [-2.554, 2.713, -4.469], [-2.556, 6.326, -4.47], [0.0, 6.326, -4.472], [-5.112, 2.713, -4.472], [-0.0, 2.713, -4.47], [-1.277, 1.808, -4.469], [-3.834, 5.421, -4.47], [-6.388, 1.808, -4.47], [-6.387, 5.423, -4.469], [-1.277, 5.424, -4.466], [-3.833, 1.811, -4.466], [-1.278, 4.517, -3.194], [-1.278, 0.903, -3.194], [-6.387, 4.517, -3.194], [-6.387, 0.903, -3.194], [-3.832, 4.517, -3.194], [-3.832, 0.903, -3.194], [0.0, 0.0, -3.194], [0.0, 3.613, -3.194], [-5.11, 0.0, -3.194], [-5.11, 3.613, -3.194], [-2.555, 0.0, -3.194], [-2.555, 3.613, -3.194], [0.0, 6.323, -1.916], [0.0, 2.71, -1.916], [-5.11, 6.323, -1.916], [-5.11, 2.71, -1.916], [-2.555, 6.323, -1.916], [-2.555, 2.71, -1.916], [-6.387, 1.807, -1.916], [-6.387, 5.42, -1.916], [-3.832, 1.807, -1.916], [-3.832, 5.42, -1.916], [-1.278, 1.807, -1.916], [-1.278, 5.42, -1.916], [-6.387, 0.903, -0.639], [-6.387, 4.517, -0.639], [-3.832, 0.903, -0.639], [-3.832, 4.517, -0.639], [-1.278, 0.903, -0.639], [-1.278, 4.517, -0.639], [-5.11, 3.613, -0.639], [-5.11, 7.227, -0.639], [-2.555, 3.613, -0.639], [-2.555, 7.227, -0.639], [0.0, 3.613, -0.639], [0.0, 7.227, -0.639], [-5.11, 2.71, 0.639], [-5.11, 6.323, 0.639], [-2.555, 2.71, 0.639], [-2.555, 6.323, 0.639], [-7.665, 2.71, 0.639], [-7.665, 6.323, 0.639], [-3.832, 5.42, 0.639], [-3.832, 1.807, 0.639], [-1.278, 5.42, 0.639], [-1.278, 1.807, 0.639], [-6.387, 5.42, 0.639], [-6.387, 1.807, 0.639], [-3.832, 4.517, 1.916], [-3.832, 0.903, 1.916], [-1.278, 4.517, 1.916], [-1.278, 0.903, 1.916], [-6.387, 4.517, 1.916], [-6.387, 0.903, 1.916], [-2.555, 0.0, 1.916], [-2.555, 3.613, 1.916], [0.0, 0.0, 1.916], [0.0, 3.613, 1.916], [-5.11, 0.0, 1.916], [-5.11, 3.613, 1.916], [-2.555, 6.323, 3.194], [-2.555, 2.71, 3.194], [0.0, 6.323, 3.194], [0.0, 2.71, 3.194], [-5.11, 6.323, 3.194], [-5.11, 2.71, 3.194], [-1.278, 1.807, 3.194], [-1.278, 5.42, 3.194], [-6.387, 1.807, 3.194], [-6.387, 5.42, 3.194], [-3.832, 1.807, 3.194], [-3.832, 5.42, 3.194], [-2.553, -0.0, 4.474], [-2.558, 3.613, 4.47], [-0.003, -0.003, 4.472], [-5.113, 3.615, 4.472], [-7.664, 3.612, 4.472], [-5.11, -0.001, 4.47], [-3.834, 4.517, 4.472], [-1.279, 4.513, 4.466], [-6.389, 0.9, 4.465], [-3.831, 0.901, 4.471], [-6.389, 4.516, 4.473], [-1.278, 0.903, 4.474], [-3.839, 5.428, 5.738], [-1.277, 5.422, 5.724], [-6.39, 1.81, 5.721], [-3.83, 1.814, 5.734], [-6.389, 5.425, 5.753], [-1.281, 1.812, 5.752], [-2.557, 6.321, 5.745], [-5.11, 2.711, 5.745], [-7.67, 6.321, 5.74], [-5.112, 6.325, 5.739], [-2.558, 2.713, 5.74], [-7.664, 2.706, 5.739], [-7.652, 3.613, 7.045], [-5.11, 7.224, 7.042], [-0.018, -0.003, 7.048], [-2.563, 3.613, 7.044], [-5.123, 3.631, 7.054], [-2.546, 0.011, 7.052], [-1.278, 4.486, 7.019], [-3.838, 4.507, 7.041], [-6.394, 0.874, 7.016], [-3.833, 0.89, 7.038], [-6.388, 4.513, 7.046], [-1.282, 0.898, 7.042], [-6.393, 1.949, 8.046], [-1.279, 5.56, 8.059], [-3.843, 1.95, 8.122], [-3.833, 5.553, 8.155], [-6.393, 5.533, 8.269], [-1.277, 1.92, 8.246], [-2.574, 2.689, 8.278], [-5.1, 6.317, 8.274], [-7.641, 2.672, 8.286], [-0.03, 6.292, 8.288], [-5.129, 2.652, 8.305], [-2.544, 6.269, 8.303], [-1.124, 7.006, 10.295], [-6.578, 3.432, 10.288], [-4.884, 6.838, 10.504], [-2.826, 3.301, 10.494], [-6.783, 1.221, 13.3], [-2.963, 1.117, 13.429], [-0.932, 4.923, 13.301], [-4.75, 4.697, 13.412], [-8.659, 2.544, 16.29], [-4.838, 2.489, 16.34], [-6.726, 6.146, 16.254], [-2.888, 6.102, 16.296], [-6.744, 1.078, 19.268], [-2.909, 1.109, 19.255], [-4.828, 4.754, 19.251], [-0.99, 4.738, 19.265]]}}, {"contact_face": "(100)", "contact_strains_percent": [4.2, -1.7], "area_angstrom2": 55.4, "formula": "B96N96Yb22", "electron_barrier_eV": 2.04, "hole_barrier_eV": 3.74, "interface_energy_J_per_m2": null, "k_mesh": [6, 4, 1], "largest_force_eV_per_angstrom": 0.235, "relaxation_settled": true, "thickest_mixed_layer_angstrom": 0.0, "contact_atoms": 22, "contact_atoms_over_3.6_angstrom_from_the_semiconductors": 16, "structure_from_the_learned_potential": {"lattice_angstrom": [[5.11, 0.0, 0.0], [0.0, 10.84, 0.0], [-1.317, -0.895, 39.293]], "species": ["Yb", "Yb", "Yb", "Yb", "Yb", "Yb", "Yb", "N", "N", "N", "N", "N", "N", "B", "B", "B", "B", "B", "B", "N", "N", "N", "N", "N", "N", "B", "B", "B", "B", "B", "B", "N", "N", "N", "N", "N", "N", "B", "B", "B", "B", "B", "B", "N", "N", "N", "N", "N", "N", "B", "B", "B", "B", "B", "B", "N", "N", "N", "N", "N", "N", "B", "B", "B", "B", "B", "B", "N", "N", "N", "N", "N", "N", "B", "B", "B", "B", "B", "B", "N", "N", "N", "N", "N", "N", "B", "B", "B", "B", "B", "B", "N", "N", "N", "N", "N", "N", "B", "B", "B", "B", "B", "B", "N", "N", "N", "N", "N", "N", "B", "B", "B", "B", "B", "B", "N", "N", "N", "N", "N", "N", "B", "B", "B", "B", "B", "B", "N", "N", "N", "N", "N", "N", "B", "B", "B", "B", "B", "B", "B", "B", "B", "B", "B", "B", "N", "N", "N", "N", "N", "N", "B", "B", "B", "B", "B", "B", "N", "N", "N", "N", "N", "N", "B", "B", "B", "B", "B", "B", "N", "N", "N", "N", "N", "N", "B", "B", "B", "B", "B", "B", "N", "N", "N", "N", "N", "N", "B", "B", "B", "B", "B", "B", "N", "N", "N", "N", "N", "N", "Yb", "Yb", "Yb", "Yb", "Yb", "Yb", "Yb", "Yb", "Yb", "Yb", "Yb", "Yb", "Yb", "Yb", "Yb"], "cartesian_positions_angstrom": [[3.851, 4.976, -15.204], [1.297, 2.262, -15.041], [1.298, 7.67, -14.986], [3.852, 10.381, -14.907], [3.847, 2.75, -12.029], [1.294, 10.383, -11.961], [3.854, 7.153, -11.886], [2.567, 6.217, -9.637], [5.101, 6.218, -9.635], [2.571, 2.583, -9.629], [5.096, 2.584, -9.63], [0.014, 9.818, -9.633], [2.543, 9.818, -9.633], [1.28, 5.56, -9.365], [1.279, 1.931, -9.36], [3.833, 9.166, -9.358], [3.834, 5.543, -9.325], [1.279, 9.15, -9.312], [3.834, 1.918, -9.303], [1.278, 4.456, -8.36], [3.833, 8.074, -8.34], [3.833, 4.453, -8.335], [1.278, 0.843, -8.337], [3.833, 0.823, -8.324], [1.278, 8.061, -8.327], [2.556, 3.582, -8.306], [5.111, 3.583, -8.306], [2.559, 7.194, -8.297], [5.107, 7.193, -8.295], [0.006, 10.805, -8.29], [2.55, 10.804, -8.289], [2.555, 2.684, -7.036], [5.111, 2.685, -7.035], [2.557, 6.294, -7.035], [0.001, 9.907, -7.028], [5.108, 6.293, -7.034], [2.554, 9.907, -7.027], [1.279, 5.405, -6.987], [3.833, 9.016, -6.98], [1.278, 1.794, -6.985], [3.832, 5.401, -6.978], [3.834, 1.793, -6.974], [1.278, 9.015, -6.971], [1.278, 4.501, -5.755], [3.833, 8.111, -5.748], [3.834, 4.499, -5.749], [1.278, 0.889, -5.751], [1.279, 8.111, -5.744], [3.833, 0.886, -5.747], [0.002, 3.604, -5.731], [2.556, 3.604, -5.732], [2.557, 7.214, -5.731], [0.002, -0.01, -5.727], [0.002, 7.215, -5.73], [2.554, -0.009, -5.726], [5.11, 2.703, -4.475], [2.554, 2.704, -4.475], [2.556, 6.317, -4.475], [-0.0, 9.93, -4.473], [0.0, 6.317, -4.475], [2.555, 9.929, -4.473], [1.279, 5.418, -4.456], [3.834, 9.03, -4.456], [3.834, 5.417, -4.455], [1.278, 1.805, -4.456], [1.278, 9.031, -4.453], [3.833, 1.804, -4.455], [3.832, 4.517, -3.194], [3.832, 8.13, -3.194], [3.832, 0.903, -3.194], [1.278, 4.517, -3.194], [1.278, 8.13, -3.194], [1.278, 0.903, -3.194], [0.0, 7.227, -3.194], [0.0, 0.0, -3.194], [0.0, 3.613, -3.194], [2.555, 7.227, -3.194], [2.555, 0.0, -3.194], [2.555, 3.613, -3.194], [0.0, 6.323, -1.916], [0.0, 9.936, -1.916], [0.0, 2.71, -1.916], [2.555, 6.323, -1.916], [2.555, 9.936, -1.916], [2.555, 2.71, -1.916], [1.278, 9.033, -1.916], [1.278, 1.807, -1.916], [1.278, 5.42, -1.916], [3.832, 9.033, -1.916], [3.832, 1.807, -1.916], [3.832, 5.42, -1.916], [1.278, 8.13, -0.639], [1.278, 0.903, -0.639], [1.278, 4.517, -0.639], [3.832, 8.13, -0.639], [3.832, 0.903, -0.639], [3.832, 4.517, -0.639], [2.555, 0.0, -0.639], [2.555, 3.613, -0.639], [2.555, 7.227, -0.639], [5.11, 0.0, -0.639], [5.11, 3.613, -0.639], [5.11, 7.227, -0.639], [2.555, 9.936, 0.639], [2.555, 2.71, 0.639], [2.555, 6.323, 0.639], [0.0, 9.936, 0.639], [0.0, 2.71, 0.639], [0.0, 6.323, 0.639], [3.832, 1.807, 0.639], [3.832, 5.42, 0.639], [3.832, 9.033, 0.639], [1.278, 1.807, 0.639], [1.278, 5.42, 0.639], [1.278, 9.033, 0.639], [3.832, 0.903, 1.916], [3.832, 4.517, 1.916], [3.832, 8.13, 1.916], [1.278, 0.903, 1.916], [1.278, 4.517, 1.916], [1.278, 8.13, 1.916], [0.0, 3.613, 1.916], [0.0, 7.227, 1.916], [0.0, 0.0, 1.916], [2.555, 3.613, 1.916], [2.555, 7.227, 1.916], [2.555, 0.0, 1.916], [0.0, 2.71, 3.194], [0.0, 6.323, 3.194], [0.0, 9.936, 3.194], [2.555, 2.71, 3.194], [2.555, 6.323, 3.194], [2.555, 9.936, 3.194], [1.278, 5.42, 3.194], [1.278, 9.033, 3.194], [1.278, 1.807, 3.194], [3.832, 5.42, 3.194], [3.832, 9.033, 3.194], [3.832, 1.807, 3.194], [2.555, -0.002, 4.455], [5.11, -0.001, 4.453], [2.556, 3.613, 4.454], [2.556, 7.223, 4.455], [0.0, 3.613, 4.456], [0.001, 7.225, 4.456], [3.832, 0.898, 4.473], [1.277, 0.898, 4.473], [1.278, 8.123, 4.474], [1.277, 4.512, 4.475], [3.832, 8.124, 4.474], [3.832, 4.513, 4.475], [3.834, 1.801, 5.726], [1.278, 9.024, 5.727], [1.276, 1.801, 5.726], [3.832, 9.025, 5.728], [3.833, 5.414, 5.732], [1.276, 5.412, 5.732], [5.109, 9.921, 5.745], [2.554, 2.697, 5.746], [2.554, 9.921, 5.749], [2.553, 6.308, 5.75], [-0.001, 2.699, 5.75], [5.109, 6.311, 5.756], [5.109, -0.015, 6.972], [2.554, 3.605, 6.973], [2.555, 7.213, 6.978], [2.555, -0.012, 6.979], [-0.001, 3.605, 6.983], [5.109, 7.217, 6.987], [3.834, 0.878, 7.025], [1.274, 0.877, 7.025], [1.278, 8.105, 7.031], [3.829, 8.106, 7.032], [1.276, 4.496, 7.036], [3.832, 4.496, 7.036], [1.272, 1.776, 8.286], [3.836, 1.776, 8.287], [1.28, 9.003, 8.294], [3.828, 9.004, 8.296], [1.276, 5.396, 8.306], [3.832, 5.396, 8.306], [2.554, 2.634, 8.324], [-0.001, 9.867, 8.324], [2.554, 6.264, 8.336], [5.109, 2.651, 8.334], [2.553, 9.881, 8.336], [5.109, 6.268, 8.363], [2.555, 3.729, 9.302], [0.0, 0.116, 9.312], [2.554, 7.353, 9.327], [2.555, 0.134, 9.353], [-0.001, 3.739, 9.356], [5.109, 7.37, 9.366], [1.291, 4.393, 9.628], [3.818, 4.393, 9.629], [1.265, 0.784, 9.63], [3.845, 0.785, 9.63], [3.82, 8.03, 9.636], [1.287, 8.029, 9.637], [2.551, 9.019, 11.848], [5.105, 1.382, 11.951], [2.548, 4.555, 12.03], [2.549, 1.364, 14.901], [-0.006, 9.499, 14.975], [5.104, 4.09, 15.035], [2.549, 6.812, 15.182], [2.544, 4.066, 18.093], [5.098, 1.358, 18.054], [2.544, 9.519, 18.103], [5.099, 6.807, 18.158], [5.095, 4.073, 21.123], [2.54, 1.348, 21.163], [5.095, 9.501, 21.226], [2.54, 6.809, 21.203]]}, "structure_relaxed_in_r2scan": {"lattice_angstrom": [[5.11, 0.0, 0.0], [0.0, 10.84, 0.0], [-1.284, -0.958, 36.729]], "species": ["Yb", "Yb", "Yb", "Yb", "Yb", "Yb", "Yb", "N", "N", "N", "N", "N", "N", "B", "B", "B", "B", "B", "B", "N", "N", "N", "N", "N", "N", "B", "B", "B", "B", "B", "B", "N", "N", "N", "N", "N", "N", "B", "B", "B", "B", "B", "B", "N", "N", "N", "N", "N", "N", "B", "B", "B", "B", "B", "B", "N", "N", "N", "N", "N", "N", "B", "B", "B", "B", "B", "B", "N", "N", "N", "N", "N", "N", "B", "B", "B", "B", "B", "B", "N", "N", "N", "N", "N", "N", "B", "B", "B", "B", "B", "B", "N", "N", "N", "N", "N", "N", "B", "B", "B", "B", "B", "B", "N", "N", "N", "N", "N", "N", "B", "B", "B", "B", "B", "B", "N", "N", "N", "N", "N", "N", "B", "B", "B", "B", "B", "B", "N", "N", "N", "N", "N", "N", "B", "B", "B", "B", "B", "B", "B", "B", "B", "B", "B", "B", "N", "N", "N", "N", "N", "N", "B", "B", "B", "B", "B", "B", "N", "N", "N", "N", "N", "N", "B", "B", "B", "B", "B", "B", "N", "N", "N", "N", "N", "N", "B", "B", "B", "B", "B", "B", "N", "N", "N", "N", "N", "N", "B", "B", "B", "B", "B", "B", "N", "N", "N", "N", "N", "N", "Yb", "Yb", "Yb", "Yb", "Yb", "Yb", "Yb", "Yb", "Yb", "Yb", "Yb", "Yb", "Yb", "Yb", "Yb"], "cartesian_positions_angstrom": [[3.837, 5.281, -14.631], [1.282, 2.572, -14.372], [1.281, 7.954, -14.405], [3.835, 10.687, -14.306], [3.833, 3.288, -11.574], [1.28, 10.628, -11.559], [3.834, 7.144, -11.517], [2.555, 6.3, -9.588], [5.11, 6.3, -9.588], [2.58, 2.662, -9.582], [5.084, 2.661, -9.582], [0.028, 9.916, -9.577], [2.529, 9.917, -9.577], [1.278, 5.638, -9.381], [1.277, 1.93, -9.505], [3.833, 9.159, -9.556], [3.833, 5.483, -9.506], [1.279, 9.22, -9.298], [3.832, 1.971, -9.291], [1.278, 4.515, -8.349], [3.833, 8.134, -8.333], [3.833, 4.507, -8.314], [1.277, 0.911, -8.317], [3.833, 0.879, -8.298], [1.278, 8.12, -8.304], [2.563, 3.626, -8.334], [5.103, 3.626, -8.335], [2.569, 7.241, -8.337], [5.097, 7.241, -8.337], [0.013, 10.848, -8.323], [2.542, 10.849, -8.323], [2.555, 2.718, -7.022], [5.11, 2.717, -7.023], [2.557, 6.326, -7.028], [0.002, 9.94, -7.018], [5.109, 6.327, -7.028], [2.553, 9.94, -7.019], [1.278, 5.432, -7.014], [3.833, 9.038, -7.032], [1.278, 1.818, -7.024], [3.833, 5.424, -7.025], [3.832, 1.815, -6.991], [1.277, 9.04, -6.992], [1.277, 4.521, -5.748], [3.832, 8.131, -5.751], [3.833, 4.519, -5.748], [1.278, 0.906, -5.751], [1.277, 8.129, -5.741], [3.832, 0.905, -5.738], [0.0, 3.618, -5.749], [2.555, 3.618, -5.748], [2.558, 7.227, -5.752], [0.001, 0.002, -5.746], [-0.003, 7.227, -5.752], [2.554, 0.0, -5.746], [5.112, 2.713, -4.471], [2.553, 2.712, -4.47], [2.556, 6.326, -4.472], [-0.0, 9.937, -4.47], [-0.001, 6.326, -4.472], [2.556, 9.937, -4.47], [1.278, 5.425, -4.467], [3.833, 9.033, -4.471], [3.832, 5.421, -4.469], [1.277, 1.807, -4.47], [1.278, 9.034, -4.465], [3.833, 1.811, -4.463], [3.832, 4.517, -3.194], [3.832, 8.13, -3.194], [3.832, 0.903, -3.194], [1.278, 4.517, -3.194], [1.278, 8.13, -3.194], [1.278, 0.903, -3.194], [0.0, 7.227, -3.194], [0.0, 0.0, -3.194], [0.0, 3.613, -3.194], [2.555, 7.227, -3.194], [2.555, 0.0, -3.194], [2.555, 3.613, -3.194], [0.0, 6.323, -1.916], [0.0, 9.936, -1.916], [0.0, 2.71, -1.916], [2.555, 6.323, -1.916], [2.555, 9.936, -1.916], [2.555, 2.71, -1.916], [1.278, 9.033, -1.916], [1.278, 1.807, -1.916], [1.278, 5.42, -1.916], [3.832, 9.033, -1.916], [3.832, 1.807, -1.916], [3.832, 5.42, -1.916], [1.278, 8.13, -0.639], [1.278, 0.903, -0.639], [1.278, 4.517, -0.639], [3.832, 8.13, -0.639], [3.832, 0.903, -0.639], [3.832, 4.517, -0.639], [2.555, 0.0, -0.639], [2.555, 3.613, -0.639], [2.555, 7.227, -0.639], [5.11, 0.0, -0.639], [5.11, 3.613, -0.639], [5.11, 7.227, -0.639], [2.555, 9.936, 0.639], [2.555, 2.71, 0.639], [2.555, 6.323, 0.639], [0.0, 9.936, 0.639], [0.0, 2.71, 0.639], [0.0, 6.323, 0.639], [3.832, 1.807, 0.639], [3.832, 5.42, 0.639], [3.832, 9.033, 0.639], [1.278, 1.807, 0.639], [1.278, 5.42, 0.639], [1.278, 9.033, 0.639], [3.832, 0.903, 1.916], [3.832, 4.517, 1.916], [3.832, 8.13, 1.916], [1.278, 0.903, 1.916], [1.278, 4.517, 1.916], [1.278, 8.13, 1.916], [0.0, 3.613, 1.916], [0.0, 7.227, 1.916], [0.0, 0.0, 1.916], [2.555, 3.613, 1.916], [2.555, 7.227, 1.916], [2.555, 0.0, 1.916], [0.0, 2.71, 3.194], [0.0, 6.323, 3.194], [0.0, 9.936, 3.194], [2.555, 2.71, 3.194], [2.555, 6.323, 3.194], [2.555, 9.936, 3.194], [1.278, 5.42, 3.194], [1.278, 9.033, 3.194], [1.278, 1.807, 3.194], [3.832, 5.42, 3.194], [3.832, 9.033, 3.194], [3.832, 1.807, 3.194], [2.555, 0.001, 4.47], [5.11, 0.002, 4.464], [2.555, 3.62, 4.462], [2.555, 7.223, 4.472], [-0.0, 3.614, 4.47], [-0.001, 7.23, 4.468], [3.831, 0.906, 4.471], [1.278, 0.906, 4.472], [1.279, 8.128, 4.47], [1.275, 4.52, 4.471], [3.83, 8.129, 4.47], [3.835, 4.52, 4.471], [3.833, 1.809, 5.748], [1.28, 9.034, 5.747], [1.276, 1.808, 5.748], [3.829, 9.035, 5.747], [3.833, 5.428, 5.748], [1.276, 5.428, 5.748], [5.109, 9.937, 5.741], [2.554, 2.714, 5.736], [2.554, 9.939, 5.751], [2.554, 6.326, 5.756], [-0.0, 2.714, 5.75], [5.11, 6.332, 5.755], [5.109, 0.006, 6.993], [2.555, 3.622, 6.992], [2.554, 7.234, 7.034], [2.554, 0.003, 7.032], [-0.001, 3.629, 7.02], [5.108, 7.243, 7.02], [3.833, 0.906, 7.019], [1.275, 0.905, 7.019], [1.278, 8.137, 7.024], [3.829, 8.138, 7.024], [1.278, 4.526, 7.022], [3.831, 4.526, 7.022], [1.265, 1.813, 8.321], [3.846, 1.813, 8.321], [1.291, 9.044, 8.34], [3.82, 9.044, 8.34], [1.286, 5.432, 8.338], [3.825, 5.433, 8.339], [2.555, 2.682, 8.298], [0.001, 9.927, 8.3], [2.556, 6.311, 8.319], [5.111, 2.716, 8.314], [2.555, 9.939, 8.333], [5.111, 6.32, 8.355], [2.556, 3.769, 9.295], [0.0, 0.184, 9.296], [2.555, 7.28, 9.536], [2.556, 0.13, 9.542], [0.001, 3.74, 9.48], [5.11, 7.449, 9.389], [1.302, 4.456, 9.588], [3.809, 4.456, 9.588], [1.252, 0.882, 9.577], [3.859, 0.882, 9.577], [3.834, 8.112, 9.588], [1.276, 8.112, 9.588], [2.554, 8.937, 11.525], [5.109, 1.547, 11.582], [2.556, 5.122, 11.57], [2.554, 1.606, 14.327], [-0.001, 9.711, 14.396], [5.109, 4.337, 14.401], [2.553, 7.044, 14.661], [2.554, 4.269, 17.082], [5.109, 1.578, 17.017], [2.554, 9.773, 17.08], [5.108, 7.042, 17.152], [5.108, 4.276, 19.609], [2.553, 1.558, 19.69], [5.109, 9.744, 19.742], [2.553, 7.052, 19.667]]}}, {"contact_face": "(110)", "contact_strains_percent": [-1.7, -1.7], "area_angstrom2": 36.9, "formula": "B64N64Yb14", "electron_barrier_eV": 2.34, "hole_barrier_eV": 3.44, "interface_energy_J_per_m2": null, "k_mesh": [4, 4, 1], "largest_force_eV_per_angstrom": 0.158, "relaxation_settled": true, "thickest_mixed_layer_angstrom": 0.0, "contact_atoms": 14, "contact_atoms_over_3.6_angstrom_from_the_semiconductors": 10, "structure_from_the_learned_potential": {"lattice_angstrom": [[5.11, 3.613, 0.0], [-5.11, 3.613, 0.0], [-1.308, 1.821, 37.541]], "species": ["Yb", "Yb", "Yb", "Yb", "N", "N", "N", "N", "B", "B", "B", "B", "N", "N", "N", "N", "B", "B", "B", "B", "N", "N", "N", "N", "B", "B", "B", "B", "N", "N", "N", "N", "B", "B", "B", "B", "N", "N", "N", "N", "B", "B", "B", "B", "N", "N", "N", "N", "B", "B", "B", "B", "N", "N", "N", "N", "B", "B", "B", "B", "N", "N", "N", "N", "B", "B", "B", "B", "N", "N", "N", "N", "B", "B", "B", "B", "N", "N", "N", "N", "B", "B", "B", "B", "N", "N", "N", "N", "B", "B", "B", "B", "B", "B", "B", "B", "N", "N", "N", "N", "B", "B", "B", "B", "N", "N", "N", "N", "B", "B", "B", "B", "N", "N", "N", "N", "B", "B", "B", "B", "N", "N", "N", "N", "B", "B", "B", "B", "N", "N", "N", "N", "Yb", "Yb", "Yb", "Yb", "Yb", "Yb", "Yb", "Yb", "Yb", "Yb"], "cartesian_positions_angstrom": [[-1.269, 1.436, -14.242], [-1.273, 5.049, -14.244], [-3.83, 3.231, -11.905], [1.279, 3.23, -11.906], [0.014, 2.596, -9.63], [0.013, 6.21, -9.631], [-2.564, 2.596, -9.628], [2.547, 2.598, -9.63], [-1.274, 1.941, -9.364], [-1.275, 5.554, -9.365], [1.279, 5.53, -9.323], [1.282, 1.918, -9.325], [3.834, 4.454, -8.354], [-1.275, 4.454, -8.354], [1.281, 4.448, -8.326], [-3.831, 4.448, -8.329], [2.558, 3.579, -8.297], [5.11, 3.581, -8.298], [0.002, 3.582, -8.298], [-2.552, 3.581, -8.298], [2.556, 2.686, -7.03], [-0.004, 6.3, -7.032], [-0.001, 2.688, -7.033], [-2.552, 2.684, -7.033], [-1.278, 5.406, -6.988], [-1.275, 1.793, -6.988], [1.277, 5.409, -6.976], [1.278, 1.794, -6.978], [-1.278, 4.499, -5.754], [-1.279, 0.886, -5.753], [1.277, 4.498, -5.748], [1.28, 0.886, -5.748], [-0.0, 3.603, -5.73], [-2.553, 3.6, -5.731], [0.001, -0.01, -5.73], [2.555, 3.603, -5.73], [-0.001, 2.703, -4.475], [-2.556, 2.701, -4.474], [0.0, 6.316, -4.475], [2.556, 2.702, -4.475], [-1.277, 1.803, -4.456], [1.277, 5.414, -4.456], [1.277, 1.803, -4.455], [-1.276, 5.415, -4.457], [1.278, 4.517, -3.194], [-1.278, 4.517, -3.194], [-1.278, 0.903, -3.194], [1.278, 0.903, -3.194], [-2.555, 3.613, -3.194], [0.0, 0.0, -3.194], [0.0, 3.613, -3.194], [2.555, 3.613, -3.194], [-2.555, 2.71, -1.916], [0.0, 6.323, -1.916], [0.0, 2.71, -1.916], [2.555, 2.71, -1.916], [-1.278, 5.42, -1.916], [1.278, 1.807, -1.916], [1.278, 5.42, -1.916], [-1.278, 1.807, -1.916], [-1.278, 4.517, -0.639], [1.278, 0.903, -0.639], [1.278, 4.517, -0.639], [-1.278, 0.903, -0.639], [-5.11, 3.613, -0.639], [2.555, 3.613, -0.639], [-2.555, 3.613, -0.639], [0.0, 3.613, -0.639], [0.0, 6.323, 0.639], [2.555, 2.71, 0.639], [-2.555, 2.71, 0.639], [0.0, 2.71, 0.639], [1.278, 1.807, 0.639], [-1.278, 1.807, 0.639], [-1.278, 5.42, 0.639], [1.278, 5.42, 0.639], [1.278, 0.903, 1.916], [-1.278, 0.903, 1.916], [-1.278, 4.517, 1.916], [1.278, 4.517, 1.916], [2.555, 3.613, 1.916], [0.0, 3.613, 1.916], [-5.11, 3.613, 1.916], [-2.555, 3.613, 1.916], [2.555, 2.71, 3.194], [0.0, 2.71, 3.194], [0.0, 6.323, 3.194], [-2.555, 2.71, 3.194], [-1.278, 1.807, 3.194], [1.278, 5.42, 3.194], [1.278, 1.807, 3.194], [-1.278, 5.42, 3.194], [0.0, 3.613, 4.455], [0.0, -0.003, 4.456], [2.556, 3.612, 4.455], [-2.555, 3.612, 4.456], [-1.278, 0.898, 4.476], [1.276, 0.897, 4.474], [-1.279, 4.511, 4.475], [1.278, 4.511, 4.475], [-1.279, 1.798, 5.73], [1.278, 1.797, 5.73], [-1.279, 5.411, 5.73], [1.279, 5.41, 5.731], [-0.001, 2.694, 5.745], [-0.0, 6.305, 5.746], [-2.556, 2.695, 5.751], [2.554, 2.694, 5.749], [-0.0, 3.604, 6.973], [-0.001, -0.012, 6.974], [-2.555, 3.603, 6.984], [2.555, 3.604, 6.982], [-3.832, 4.492, 7.03], [3.831, 4.493, 7.03], [-1.279, 4.494, 7.03], [1.278, 4.494, 7.032], [1.28, 1.777, 8.294], [-1.279, 1.78, 8.293], [-1.279, 5.393, 8.293], [1.279, 5.391, 8.297], [0.001, 2.642, 8.323], [0.0, 6.254, 8.324], [2.555, 2.652, 8.348], [-2.556, 2.65, 8.349], [0.003, 0.112, 9.319], [0.004, 3.728, 9.318], [2.558, 3.749, 9.361], [-2.553, 3.747, 9.362], [3.846, 4.404, 9.625], [-3.841, 4.406, 9.627], [-1.265, 4.404, 9.625], [1.27, 4.406, 9.628], [-0.01, 1.45, 11.903], [-0.011, 5.063, 11.903], [2.546, 3.269, 14.243], [-2.565, 3.269, 14.244], [-0.012, 5.083, 16.467], [-0.012, 1.47, 16.467], [2.539, 3.268, 18.771], [-2.571, 3.268, 18.771], [-0.02, 5.068, 21.076], [-0.02, 1.455, 21.076]]}, "structure_relaxed_in_r2scan": {"lattice_angstrom": [[5.11, 3.613, 0.0], [-5.11, 3.613, 0.0], [-1.263, 1.683, 34.56]], "species": ["Yb", "Yb", "Yb", "Yb", "N", "N", "N", "N", "B", "B", "B", "B", "N", "N", "N", "N", "B", "B", "B", "B", "N", "N", "N", "N", "B", "B", "B", "B", "N", "N", "N", "N", "B", "B", "B", "B", "N", "N", "N", "N", "B", "B", "B", "B", "N", "N", "N", "N", "B", "B", "B", "B", "N", "N", "N", "N", "B", "B", "B", "B", "N", "N", "N", "N", "B", "B", "B", "B", "N", "N", "N", "N", "B", "B", "B", "B", "N", "N", "N", "N", "B", "B", "B", "B", "N", "N", "N", "N", "B", "B", "B", "B", "B", "B", "B", "B", "N", "N", "N", "N", "B", "B", "B", "B", "N", "N", "N", "N", "B", "B", "B", "B", "N", "N", "N", "N", "B", "B", "B", "B", "N", "N", "N", "N", "B", "B", "B", "B", "N", "N", "N", "N", "Yb", "Yb", "Yb", "Yb", "Yb", "Yb", "Yb", "Yb", "Yb", "Yb"], "cartesian_positions_angstrom": [[-1.281, 1.707, -13.618], [-1.281, 5.32, -13.617], [-3.83, 3.445, -11.489], [1.28, 3.445, -11.489], [0.001, 2.671, -9.573], [0.001, 6.284, -9.573], [-2.547, 2.671, -9.573], [2.562, 2.671, -9.573], [-1.273, 2.009, -9.356], [-1.273, 5.623, -9.356], [1.282, 5.462, -9.504], [1.281, 1.849, -9.504], [3.835, 4.515, -8.325], [-1.276, 4.515, -8.326], [1.28, 4.49, -8.309], [-3.83, 4.49, -8.308], [2.554, 3.618, -8.329], [5.116, 3.617, -8.328], [0.006, 3.618, -8.329], [-2.557, 3.618, -8.329], [2.558, 2.707, -7.021], [-0.0, 6.32, -7.02], [0.001, 2.707, -7.021], [-2.551, 2.707, -7.021], [-1.276, 5.423, -7.005], [-1.275, 1.81, -7.005], [1.28, 5.417, -7.023], [1.279, 1.803, -7.022], [-1.276, 4.509, -5.745], [-1.277, 0.896, -5.745], [1.278, 4.512, -5.746], [1.279, 0.898, -5.746], [0.004, 3.607, -5.748], [-2.556, 3.607, -5.748], [0.003, -0.005, -5.748], [2.553, 3.607, -5.748], [0.0, 2.708, -4.466], [-2.554, 2.708, -4.466], [0.0, 6.322, -4.466], [2.556, 2.708, -4.466], [-1.277, 1.806, -4.47], [1.278, 5.418, -4.472], [1.278, 1.805, -4.472], [-1.277, 5.419, -4.47], [1.278, 4.517, -3.194], [-1.278, 4.517, -3.194], [-1.278, 0.903, -3.194], [1.278, 0.903, -3.194], [-2.555, 3.613, -3.194], [0.0, 0.0, -3.194], [0.0, 3.613, -3.194], [2.555, 3.613, -3.194], [-2.555, 2.71, -1.916], [0.0, 6.323, -1.916], [0.0, 2.71, -1.916], [2.555, 2.71, -1.916], [-1.278, 5.42, -1.916], [1.278, 1.807, -1.916], [1.278, 5.42, -1.916], [-1.278, 1.807, -1.916], [-1.278, 4.517, -0.639], [1.278, 0.903, -0.639], [1.278, 4.517, -0.639], [-1.278, 0.903, -0.639], [-5.11, 3.613, -0.639], [2.555, 3.613, -0.639], [-2.555, 3.613, -0.639], [0.0, 3.613, -0.639], [0.0, 6.323, 0.639], [2.555, 2.71, 0.639], [-2.555, 2.71, 0.639], [0.0, 2.71, 0.639], [1.278, 1.807, 0.639], [-1.278, 1.807, 0.639], [-1.278, 5.42, 0.639], [1.278, 5.42, 0.639], [1.278, 0.903, 1.916], [-1.278, 0.903, 1.916], [-1.278, 4.517, 1.916], [1.278, 4.517, 1.916], [2.555, 3.613, 1.916], [0.0, 3.613, 1.916], [-5.11, 3.613, 1.916], [-2.555, 3.613, 1.916], [2.555, 2.71, 3.194], [0.0, 2.71, 3.194], [0.0, 6.323, 3.194], [-2.555, 2.71, 3.194], [-1.278, 1.807, 3.194], [1.278, 5.42, 3.194], [1.278, 1.807, 3.194], [-1.278, 5.42, 3.194], [0.0, 3.611, 4.473], [0.001, 0.001, 4.47], [2.554, 3.615, 4.468], [-2.554, 3.614, 4.469], [-1.278, 0.904, 4.47], [1.279, 0.904, 4.47], [-1.276, 4.517, 4.469], [1.276, 4.517, 4.469], [-1.276, 1.805, 5.751], [1.276, 1.806, 5.75], [-1.273, 5.419, 5.749], [1.276, 5.418, 5.749], [-0.0, 2.709, 5.752], [0.002, 6.324, 5.748], [-2.555, 2.708, 5.747], [2.557, 2.707, 5.746], [0.001, 3.613, 7.029], [0.0, 0.0, 7.026], [-2.553, 3.622, 7.007], [2.555, 3.622, 7.005], [-3.83, 4.517, 7.021], [3.831, 4.518, 7.024], [-1.277, 4.519, 7.022], [1.279, 4.519, 7.022], [1.277, 1.813, 8.33], [-1.272, 1.814, 8.332], [-1.27, 5.426, 8.333], [1.272, 5.427, 8.332], [0.003, 2.683, 8.314], [0.001, 6.3, 8.313], [2.559, 2.711, 8.327], [-2.555, 2.71, 8.328], [-0.001, 0.045, 9.509], [-0.001, 3.656, 9.508], [2.553, 3.82, 9.358], [-2.557, 3.82, 9.358], [3.828, 4.48, 9.577], [-3.831, 4.482, 9.576], [-1.282, 4.479, 9.578], [1.279, 4.48, 9.577], [-0.001, 1.622, 11.506], [-0.001, 5.237, 11.506], [2.545, 3.524, 13.6], [-2.564, 3.524, 13.6], [0.006, 5.275, 15.369], [0.007, 1.661, 15.368], [2.564, 3.438, 17.246], [-2.546, 3.438, 17.246], [0.01, 5.247, 19.133], [0.01, 1.634, 19.133]]}}, {"contact_face": "(110)", "contact_strains_percent": [-1.7, -1.7], "area_angstrom2": 55.4, "formula": "B96N96Yb23", "electron_barrier_eV": 2.29, "hole_barrier_eV": 3.49, "interface_energy_J_per_m2": null, "k_mesh": [4, 4, 1], "largest_force_eV_per_angstrom": 0.126, "relaxation_settled": true, "thickest_mixed_layer_angstrom": 0.0, "contact_atoms": 23, "contact_atoms_over_3.6_angstrom_from_the_semiconductors": 15, "structure_from_the_learned_potential": {"lattice_angstrom": [[5.11, 3.613, 0.0], [-5.11, 7.227, 0.0], [-0.238, -2.48, 40.146]], "species": ["Yb", "Yb", "Yb", "Yb", "Yb", "Yb", "Yb", "N", "N", "N", "N", "N", "N", "B", "B", "B", "B", "B", "B", "N", "N", "N", "N", "N", "N", "B", "B", "B", "B", "B", "B", "N", "N", "N", "N", "N", "N", "B", "B", "B", "B", "B", "B", "N", "N", "N", "N", "N", "N", "B", "B", "B", "B", "B", "B", "N", "N", "N", "N", "N", "N", "B", "B", "B", "B", "B", "B", "N", "N", "N", "N", "N", "N", "B", "B", "B", "B", "B", "B", "N", "N", "N", "N", "N", "N", "B", "B", "B", "B", "B", "B", "N", "N", "N", "N", "N", "N", "B", "B", "B", "B", "B", "B", "N", "N", "N", "N", "N", "N", "B", "B", "B", "B", "B", "B", "N", "N", "N", "N", "N", "N", "B", "B", "B", "B", "B", "B", "N", "N", "N", "N", "N", "N", "B", "B", "B", "B", "B", "B", "B", "B", "B", "B", "B", "B", "N", "N", "N", "N", "N", "N", "B", "B", "B", "B", "B", "B", "N", "N", "N", "N", "N", "N", "B", "B", "B", "B", "B", "B", "N", "N", "N", "N", "N", "N", "B", "B", "B", "B", "B", "B", "N", "N", "N", "N", "N", "N", "B", "B", "B", "B", "B", "B", "N", "N", "N", "N", "N", "N", "Yb", "Yb", "Yb", "Yb", "Yb", "Yb", "Yb", "Yb", "Yb", "Yb", "Yb", "Yb", "Yb", "Yb", "Yb", "Yb"], "cartesian_positions_angstrom": [[-1.211, 8.622, -15.337], [-2.582, 4.445, -15.194], [0.164, 1.748, -14.974], [0.149, 6.615, -12.347], [2.594, 3.256, -12.222], [-3.652, 6.637, -12.069], [-1.296, 3.31, -11.782], [0.002, 6.214, -9.636], [0.009, 9.82, -9.631], [-2.57, 6.21, -9.626], [2.556, 2.596, -9.633], [2.567, 6.201, -9.618], [-0.015, 2.593, -9.614], [-1.281, 5.546, -9.362], [-1.272, 9.16, -9.35], [1.278, 5.546, -9.348], [1.274, 1.933, -9.35], [-3.835, 5.539, -9.318], [-1.277, 1.915, -9.305], [-1.278, 8.068, -8.344], [-3.834, 8.073, -8.338], [-1.279, 4.46, -8.336], [1.276, 4.453, -8.34], [3.834, 4.441, -8.322], [1.277, 8.059, -8.329], [-2.558, 7.2, -8.302], [0.006, 10.806, -8.298], [-0.002, 7.194, -8.3], [2.552, 3.578, -8.296], [-2.552, 3.584, -8.286], [-0.004, 3.586, -8.292], [-2.558, 6.302, -7.034], [0.002, 9.911, -7.032], [-0.002, 6.296, -7.035], [2.557, 6.295, -7.028], [2.553, 2.682, -7.032], [-0.002, 2.688, -7.029], [1.275, 1.797, -6.983], [-1.276, 9.022, -6.985], [-1.281, 5.41, -6.984], [1.278, 5.407, -6.984], [-1.276, 1.794, -6.973], [-3.832, 5.408, -6.977], [1.277, 0.888, -5.753], [1.276, 4.501, -5.752], [-1.28, 4.501, -5.75], [-1.277, 8.113, -5.754], [3.834, 4.499, -5.748], [1.277, 8.113, -5.748], [0.0, 7.216, -5.732], [0.002, -0.01, -5.728], [-2.555, 3.604, -5.728], [-0.001, 3.606, -5.728], [-2.555, 7.218, -5.731], [2.555, 3.604, -5.729], [0.0, 6.317, -4.476], [2.555, 6.316, -4.474], [-0.001, 2.703, -4.475], [2.554, 2.702, -4.475], [-0.001, 9.928, -4.475], [-2.555, 6.317, -4.476], [1.277, 1.803, -4.456], [-1.278, 9.029, -4.456], [-1.277, 5.418, -4.456], [1.278, 5.416, -4.456], [-1.277, 1.803, -4.454], [-3.832, 5.417, -4.454], [1.278, 8.13, -3.194], [1.278, 0.903, -3.194], [3.832, 4.517, -3.194], [-1.278, 4.517, -3.194], [-1.278, 8.13, -3.194], [1.278, 4.517, -3.194], [-2.555, 7.227, -3.194], [2.555, 3.613, -3.194], [0.0, 3.613, -3.194], [0.0, 7.227, -3.194], [-5.11, 7.227, -3.194], [-2.555, 3.613, -3.194], [-2.555, 6.323, -1.916], [2.555, 2.71, -1.916], [0.0, 2.71, -1.916], [-0.0, 6.323, -1.916], [0.0, 9.936, -1.916], [2.555, 6.323, -1.916], [-1.278, 9.033, -1.916], [-1.278, 1.807, -1.916], [1.278, 5.42, -1.916], [-3.832, 5.42, -1.916], [1.278, 1.807, -1.916], [-1.278, 5.42, -1.916], [-1.278, 8.13, -0.639], [3.832, 4.517, -0.639], [1.278, 4.517, -0.639], [1.278, 8.13, -0.639], [1.278, 0.903, -0.639], [-1.278, 4.517, -0.639], [-5.11, 7.227, -0.639], [0.0, 3.613, -0.639], [-2.555, 3.613, -0.639], [-2.555, 7.227, -0.639], [2.555, 3.613, -0.639], [-0.0, 7.227, -0.639], [0.0, 9.936, 0.639], [-0.0, 2.71, 0.639], [2.555, 6.323, 0.639], [-2.555, 6.323, 0.639], [2.555, 2.71, 0.639], [0.0, 6.323, 0.639], [1.278, 1.807, 0.639], [1.278, 5.42, 0.639], [-1.278, 5.42, 0.639], [-1.278, 9.033, 0.639], [-1.278, 1.807, 0.639], [-3.832, 5.42, 0.639], [1.278, 0.903, 1.916], [1.278, 4.517, 1.916], [-1.278, 4.517, 1.916], [-1.278, 8.13, 1.916], [3.832, 4.517, 1.916], [1.278, 8.13, 1.916], [2.555, 3.613, 1.916], [-2.555, 3.613, 1.916], [0.0, 7.227, 1.916], [-5.11, 7.227, 1.916], [0.0, 3.613, 1.916], [-2.555, 7.227, 1.916], [2.555, 2.71, 3.194], [2.555, 6.323, 3.194], [0.0, 6.323, 3.194], [0.0, 9.936, 3.194], [0.0, 2.71, 3.194], [-2.555, 6.323, 3.194], [-1.278, 1.807, 3.194], [-1.278, 5.42, 3.194], [-3.832, 5.42, 3.194], [1.278, 1.807, 3.194], [1.278, 5.42, 3.194], [-1.278, 9.033, 3.194], [2.554, 3.609, 4.455], [0.0, 3.61, 4.453], [-2.555, 3.611, 4.456], [-2.554, 7.224, 4.455], [0.001, 7.224, 4.456], [-0.001, -0.004, 4.455], [-1.278, 4.51, 4.474], [1.276, 0.895, 4.474], [-1.278, 8.124, 4.476], [1.277, 8.124, 4.476], [3.83, 4.509, 4.473], [1.277, 4.51, 4.474], [-1.277, 5.412, 5.729], [-1.279, 1.797, 5.726], [1.277, 1.796, 5.728], [-1.278, 9.025, 5.732], [-3.831, 5.411, 5.733], [1.278, 5.414, 5.729], [-0.001, 2.694, 5.746], [2.554, 6.31, 5.75], [2.552, 2.694, 5.75], [-0.0, 9.92, 5.752], [-2.554, 6.309, 5.751], [-0.001, 6.31, 5.752], [-0.001, 3.605, 6.974], [-2.556, 3.605, 6.985], [2.551, 3.605, 6.98], [-2.555, 7.217, 6.98], [-0.0, -0.011, 6.98], [-0.002, 7.22, 6.986], [3.829, 4.492, 7.026], [-1.278, 4.496, 7.031], [-3.832, 8.104, 7.03], [1.274, 4.498, 7.029], [1.276, 8.108, 7.038], [-1.28, 8.11, 7.036], [3.826, 5.393, 8.283], [1.278, 1.777, 8.294], [-1.275, 5.397, 8.294], [1.274, 5.401, 8.293], [1.276, 9.002, 8.312], [-1.283, 9.008, 8.305], [-0.002, 2.641, 8.32], [2.55, 2.651, 8.335], [2.552, 6.268, 8.34], [-2.557, 6.258, 8.339], [-0.003, 6.272, 8.342], [-0.001, 9.873, 8.344], [0.0, 3.723, 9.315], [-2.558, 7.353, 9.331], [0.008, 0.13, 9.338], [2.549, 3.736, 9.345], [-2.56, 3.743, 9.362], [-0.005, 7.362, 9.367], [3.833, 4.407, 9.604], [1.267, 4.404, 9.619], [-1.266, 4.397, 9.624], [-3.83, 8.024, 9.627], [-1.293, 8.023, 9.636], [1.276, 8.024, 9.644], [-0.01, 5.076, 11.809], [3.811, 5.223, 11.986], [-2.511, 8.7, 12.131], [1.389, 8.399, 12.565], [0.173, 0.107, 15.175], [-1.365, 6.519, 15.17], [1.826, 4.79, 15.181], [-0.654, 3.129, 17.581], [2.772, 1.981, 17.74], [1.144, 8.08, 17.538], [1.96, 5.007, 19.915], [0.214, 0.158, 20.016], [-1.449, 6.2, 19.846], [-0.517, 3.314, 22.268], [2.724, 1.867, 22.365], [1.094, 7.974, 22.157]]}, "structure_relaxed_in_r2scan": {"lattice_angstrom": [[5.11, 3.613, 0.0], [-5.11, 7.227, 0.0], [-0.419, -2.88, 35.622]], "species": ["Yb", "Yb", "Yb", "Yb", "Yb", "Yb", "Yb", "N", "N", "N", "N", "N", "N", "B", "B", "B", "B", "B", "B", "N", "N", "N", "N", "N", "N", "B", "B", "B", "B", "B", "B", "N", "N", "N", "N", "N", "N", "B", "B", "B", "B", "B", "B", "N", "N", "N", "N", "N", "N", "B", "B", "B", "B", "B", "B", "N", "N", "N", "N", "N", "N", "B", "B", "B", "B", "B", "B", "N", "N", "N", "N", "N", "N", "B", "B", "B", "B", "B", "B", "N", "N", "N", "N", "N", "N", "B", "B", "B", "B", "B", "B", "N", "N", "N", "N", "N", "N", "B", "B", "B", "B", "B", "B", "N", "N", "N", "N", "N", "N", "B", "B", "B", "B", "B", "B", "N", "N", "N", "N", "N", "N", "B", "B", "B", "B", "B", "B", "N", "N", "N", "N", "N", "N", "B", "B", "B", "B", "B", "B", "B", "B", "B", "B", "B", "B", "N", "N", "N", "N", "N", "N", "B", "B", "B", "B", "B", "B", "N", "N", "N", "N", "N", "N", "B", "B", "B", "B", "B", "B", "N", "N", "N", "N", "N", "N", "B", "B", "B", "B", "B", "B", "N", "N", "N", "N", "N", "N", "B", "B", "B", "B", "B", "B", "N", "N", "N", "N", "N", "N", "Yb", "Yb", "Yb", "Yb", "Yb", "Yb", "Yb", "Yb", "Yb", "Yb", "Yb", "Yb", "Yb", "Yb", "Yb", "Yb"], "cartesian_positions_angstrom": [[-1.093, 8.911, -14.134], [-2.685, 4.314, -14.28], [0.556, 2.726, -14.133], [0.192, 6.471, -11.869], [2.745, 4.018, -11.542], [-3.608, 6.814, -11.764], [-1.087, 3.57, -11.324], [-0.002, 6.363, -9.573], [-0.005, 9.879, -9.587], [-2.611, 6.335, -9.575], [2.563, 2.646, -9.576], [2.586, 6.253, -9.606], [0.019, 2.636, -9.534], [-1.288, 5.564, -9.626], [-1.275, 9.19, -9.342], [1.255, 5.489, -9.606], [1.279, 1.98, -9.328], [-3.837, 5.588, -9.32], [-1.265, 1.865, -9.44], [-1.28, 8.117, -8.312], [-3.84, 8.123, -8.297], [-1.274, 4.514, -8.352], [1.276, 4.511, -8.327], [3.829, 4.481, -8.291], [1.291, 8.112, -8.315], [-2.566, 7.234, -8.32], [-0.007, 10.849, -8.306], [0.009, 7.22, -8.344], [2.54, 3.63, -8.298], [-2.531, 3.602, -8.36], [0.002, 3.639, -8.322], [-2.556, 6.326, -7.023], [0.002, 9.934, -7.016], [0.0, 6.323, -7.033], [2.559, 6.318, -7.036], [2.55, 2.709, -7.007], [-0.002, 2.712, -7.008], [1.269, 1.818, -6.983], [-1.279, 9.036, -7.0], [-1.274, 5.419, -7.052], [1.275, 5.422, -7.043], [-1.278, 1.812, -7.007], [-3.822, 5.418, -7.0], [1.278, 0.898, -5.736], [1.277, 4.519, -5.748], [-1.282, 4.516, -5.758], [-1.275, 8.129, -5.746], [3.833, 4.513, -5.74], [1.277, 8.124, -5.746], [0.001, 7.214, -5.755], [-0.0, -0.002, -5.738], [-2.554, 3.608, -5.759], [-0.004, 3.621, -5.746], [-2.549, 7.222, -5.746], [2.549, 3.619, -5.739], [-0.002, 6.322, -4.47], [2.558, 6.323, -4.472], [-0.0, 2.712, -4.467], [2.554, 2.71, -4.466], [-0.001, 9.933, -4.467], [-2.556, 6.321, -4.469], [1.276, 1.81, -4.462], [-1.279, 9.032, -4.466], [-1.278, 5.417, -4.477], [1.278, 5.423, -4.473], [-1.276, 1.807, -4.467], [-3.832, 5.417, -4.468], [1.278, 8.13, -3.194], [1.278, 0.903, -3.194], [3.832, 4.517, -3.194], [-1.278, 4.517, -3.194], [-1.278, 8.13, -3.194], [1.278, 4.517, -3.194], [-2.555, 7.227, -3.194], [2.555, 3.613, -3.194], [0.0, 3.613, -3.194], [0.0, 7.227, -3.194], [-5.11, 7.227, -3.194], [-2.555, 3.613, -3.194], [-2.555, 6.323, -1.916], [2.555, 2.71, -1.916], [0.0, 2.71, -1.916], [0.0, 6.323, -1.916], [0.0, 9.936, -1.916], [2.555, 6.323, -1.916], [-1.278, 9.033, -1.916], [-1.278, 1.807, -1.916], [1.278, 5.42, -1.916], [-3.832, 5.42, -1.916], [1.278, 1.807, -1.916], [-1.278, 5.42, -1.916], [-1.278, 8.13, -0.639], [3.832, 4.517, -0.639], [1.278, 4.517, -0.639], [1.278, 8.13, -0.639], [1.278, 0.903, -0.639], [-1.278, 4.517, -0.639], [-5.11, 7.227, -0.639], [0.0, 3.613, -0.639], [-2.555, 3.613, -0.639], [-2.555, 7.227, -0.639], [2.555, 3.613, -0.639], [0.0, 7.227, -0.639], [0.0, 9.936, 0.639], [0.0, 2.71, 0.639], [2.555, 6.323, 0.639], [-2.555, 6.323, 0.639], [2.555, 2.71, 0.639], [0.0, 6.323, 0.639], [1.278, 1.807, 0.639], [1.278, 5.42, 0.639], [-1.278, 5.42, 0.639], [-1.278, 9.033, 0.639], [-1.278, 1.807, 0.639], [-3.832, 5.42, 0.639], [1.278, 0.903, 1.916], [1.278, 4.517, 1.916], [-1.278, 4.517, 1.916], [-1.278, 8.13, 1.916], [3.832, 4.517, 1.916], [1.278, 8.13, 1.916], [2.555, 3.613, 1.916], [-2.555, 3.613, 1.916], [0.0, 7.227, 1.916], [-5.11, 7.227, 1.916], [0.0, 3.613, 1.916], [-2.555, 7.227, 1.916], [2.555, 2.71, 3.194], [2.555, 6.323, 3.194], [0.0, 6.323, 3.194], [0.0, 9.936, 3.194], [0.0, 2.71, 3.194], [-2.555, 6.323, 3.194], [-1.278, 1.807, 3.194], [-1.278, 5.42, 3.194], [-3.832, 5.42, 3.194], [1.278, 1.807, 3.194], [1.278, 5.42, 3.194], [-1.278, 9.033, 3.194], [2.553, 3.617, 4.462], [-0.005, 3.617, 4.466], [-2.561, 3.615, 4.473], [-2.552, 7.222, 4.469], [-0.002, 7.224, 4.477], [0.001, -0.0, 4.466], [-1.282, 4.517, 4.471], [1.28, 0.901, 4.467], [-1.278, 8.129, 4.47], [1.272, 8.131, 4.472], [3.833, 4.516, 4.466], [1.275, 4.516, 4.465], [-1.274, 5.413, 5.76], [-1.284, 1.814, 5.737], [1.274, 1.81, 5.735], [-1.275, 9.031, 5.745], [-3.831, 5.412, 5.756], [1.272, 5.425, 5.745], [-0.003, 2.712, 5.74], [2.551, 6.327, 5.749], [2.553, 2.709, 5.738], [0.0, 9.937, 5.747], [-2.552, 6.318, 5.75], [-0.004, 6.323, 5.758], [-0.0, 3.621, 7.01], [-2.556, 3.616, 7.045], [2.544, 3.63, 6.986], [-2.544, 7.226, 7.004], [-0.005, 0.009, 6.998], [0.007, 7.226, 7.052], [3.825, 4.523, 7.009], [-1.273, 4.513, 7.039], [-3.83, 8.131, 7.013], [1.274, 4.526, 7.012], [1.28, 8.132, 7.033], [-1.275, 8.133, 7.022], [3.819, 5.445, 8.3], [1.274, 1.818, 8.304], [-1.255, 5.408, 8.364], [1.279, 5.448, 8.328], [1.286, 9.029, 8.344], [-1.285, 9.04, 8.321], [0.002, 2.676, 8.291], [2.552, 2.704, 8.296], [2.551, 6.322, 8.33], [-2.543, 6.308, 8.321], [0.0, 6.323, 8.354], [-0.001, 9.927, 8.31], [0.014, 3.66, 9.462], [-2.557, 7.399, 9.322], [0.006, 0.16, 9.34], [2.559, 3.788, 9.328], [-2.58, 3.692, 9.61], [-0.012, 7.368, 9.625], [3.844, 4.455, 9.572], [1.3, 4.444, 9.534], [-1.248, 4.45, 9.606], [-3.835, 8.077, 9.589], [-1.334, 8.145, 9.581], [1.271, 8.172, 9.576], [0.196, 5.356, 11.329], [3.988, 5.837, 11.513], [-2.412, 8.735, 11.732], [1.429, 8.313, 11.881], [0.157, -0.008, 14.158], [-1.41, 6.268, 14.257], [1.845, 4.668, 14.177], [-0.728, 3.04, 15.895], [2.706, 1.833, 16.088], [1.117, 7.916, 15.931], [1.879, 4.866, 17.785], [0.136, 0.028, 17.852], [-1.497, 6.102, 17.841], [-0.603, 3.085, 19.67], [2.66, 1.819, 19.839], [1.043, 7.886, 19.611]]}}], "notes_on_the_results": {"why_null": "Values of interface_energy_J_per_m2 and interface_energy_with_no_reservoir_J_per_m2 that aren't known to be sound are left out.", "notes": ["in each cell the relaxation counts as settled only because its last two steps gained under 0.03 eV, so its energy could fall further", "the learned potential has this contact's own cell up to 9% from r²SCAN's, so its choice of cells, and the strain energy that the interface energy rests on, are less sure"]}, "run_times": ["structure search with the learned potential PET-MAD, 5 runs (142 to 215 atoms): 911 to 1,481 s each on 16 vCPUs (AMD EPYC).", "r²SCAN relaxation in our DFT code, 4 runs (142 to 215 atoms): 1,047 to 4,626 s each on 16 vCPUs (AMD EPYC, Intel Xeon).", "r²SCAN single point in our DFT code (142 atoms): 188 s on 16 vCPUs (AMD EPYC).", "r²SCAN relaxation of a contact's cell in our DFT code, 3 runs (204 to 215 atoms): 292 to 736 s each on 16 vCPUs (AMD EPYC, Intel Xeon).", "r²SCAN single point of a contact's cell in our DFT code, 3 runs (204 to 215 atoms): 105 to 317 s each on 16 vCPUs (AMD EPYC, Intel Xeon).", "r²SCAN single point of the bulk semiconductor in our DFT code (2 atoms): 2 s on 16 vCPUs (AMD EPYC).", "r²SCAN single points of the bulk references in our DFT code, 3 runs (1 to 12 atoms): 3 to 8 s each on 8 vCPUs (AMD EPYC, Intel Xeon).", "r²SCAN single points of the bulk references in our DFT code (2 atoms): 7 s on 16 vCPUs (AMD EPYC)."]}